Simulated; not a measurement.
{"formula": "Ti4Fe2In5", "space_group": "P2/m", "property": "orbital make-up of the electronic states", "method": {"name": "r²SCAN, with Löwdin's projections of the states", "program": "our DFT code", "known_error": "In our tests on 61 crystals, our DFT code and VASP agreed within 0.05 eV on a centre and 1 point on a share nine times in ten, but another choice of orbitals often changes a share by 10 to 60% of itself, and typically moves a centre by 0.1 eV, or by 0.3 for an early metal's d and 0.7 for a metal's p."}, "notes": ["Our DFT code projects the states on free atoms' orbitals, made orthogonal by Löwdin's method, and our own script averages over energy, so counts and shares are approximate.", "A shell's centre is the mean energy of the middle 80% of its filled states, over all its element's atoms, and its marks are the means around their 10% and 90% points. Its count includes its share of the bonds, so a formally empty shell has one too.", "Energies are from the Fermi level, and states are counted down to −12 eV, or −17 for Ti 3d, In 5s and In 5p. A shell may have gaps between its marks, so its centre is a mean and needn't be a level. Weight in a distant band can pull a mark far out, and the centre too.", "Densities of states are of both spins, and are converged to about 5%, except beside narrow peaks and in dips. Those at the Fermi level are averaged over about 0.1 eV, so beside a steep edge they take in its tail.", "The rest of the states lies in shells that aren't named, such as most elements' outer s, or in no orbital, as between the atoms. Most metals' empty p shells aren't projected on, so their neighbours' counts and shares take in part of that weight.", "These states are calculated without spin–orbit coupling, which would split In 5p.", "The remaining notes are on the crystal's structure and ground state.", "r²SCAN puts the magnetic metals Cr, Fe and Co too low in energy beside many of their compounds, so one that has been made can seem unstable, most of all where that element is among its competing phases.", "r²SCAN can give a metal moments that are too large, or that the real one lacks, and can choose the wrong order."], "caution": "The crystal's structure or ground state is in some doubt; see the notes after the results.", "structure": {"cell": {"a": 7.327, "b": 3.111, "c": 8.862, "beta": 95.62}, "sites": [["Ti", "2m", 0.3101, 0, 0.1636], ["Ti", "2m", 0.307, 0, 0.5639], ["Fe", "2n", 0.4225, 0.5, 0.3686], ["In", "1b", 0, 0.5, 0], ["In", "2n", 0.0388, 0.5, 0.3376], ["In", "2n", 0.3508, 0.5, 0.8617]], "relaxed_in": "r²SCAN", "starting_structure": "a calculated one from the Open Quantum Materials Database"}, "values": {"filled_shells": {"Ti 3d": {"electrons_per_atom": 2.9, "centre_eV": -1.76, "lower_mark_eV": -4.1, "upper_mark_eV": -0.4}, "Fe 3d": {"electrons_per_atom": 6.8, "centre_eV": -2.27, "lower_mark_eV": -3.6, "upper_mark_eV": -0.8}, "In 5s": {"electrons_per_atom": 1.1, "centre_eV": -6.01, "lower_mark_eV": -8.9, "upper_mark_eV": -2.3}, "In 5p": {"electrons_per_atom": 2.3, "centre_eV": -3.19, "lower_mark_eV": -7.3, "upper_mark_eV": -0.7}}, "states_at_the_fermi_level_per_eV_per_atom": 0.51, "mean_states_per_eV_per_atom_in_ranges_from_the_fermi_level": {"−1.5 to 0 eV": 0.75, "−0.3 to 0 eV": 0.48, "0 to 0.3 eV": 0.49, "0 to 1.5 eV": 0.84}, "shares_at_the_fermi_level_percent": {"Ti 3d": 54, "In 5p": 19, "Fe 3d": 19, "In 5s": 3, "the rest": 6}, "states_at_the_fermi_level_per_eV_per_atom_of_its_element": {"Ti 3d": 0.76, "Fe 3d": 0.54, "In 5s": 0.029, "In 5p": 0.22}}, "ground_state": {"method": "r²SCAN", "program": "our DFT code", "energy_above_hull_meV_per_atom": 26, "magnetic_order": "antiferromagnetic", "kind_of_order_is_decided_in_this_method": false}, "notes_on_the_results": {"notes": ["Within 1.5 eV of the Fermi level the density of states, per eV and atom and averaged over about 0.1 eV, is highest (1.46) at the upper end of that range. Within 1.5 eV of the Fermi level it is lowest (0.47) at +0.20 eV.", "The remaining notes are on the crystal's structure and ground state.", "The magnetic order is undecided, since the lowest states are too close to rank with confidence."]}, "run_times": {"this_property": ["Our DFT code, r²SCAN single point with density of states (22 atoms, 165 k-points, 756-point k-mesh for the density of states, spin-polarised): 5.0 min on 16 vCPUs (AMD EPYC)."]}}